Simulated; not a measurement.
{"formula": "Sm(SeO3)Cl", "space_group": "Pnma", "property": "point defect", "of": {"defect": "C on O's site", "site": ["O", "4c", 0.2519, 0.25, 0.8145]}, "method": {"name": "r²SCAN supercell at one k-point, searched from several starting structures in PBEsol, relaxed in VASP, given its energies by single points in our DFT code, corrected for its size, and set against HSE06's band edges", "program": "VASP 6.6.1 for the supercells' structures, with our DFT code for their energies, our DFT code for the band edges and the permittivity, and pydefect 0.10.1 for the correction", "known_error": "Twenty-four acceptors' levels were 0.26 eV from measured ones on average, and mostly too deep; formation energies were 0.5 eV off for Schottky and Frenkel pairs, nearly all in halides, and a like calculation of neutral oxygen vacancies was 0.8 eV off. All those tests but the oxygen vacancies' had VASP's energies for the supercells, and not our DFT code's. The cells weren't relaxed again in our DFT code, which would usually change the energies only slightly. A capture's relaxation and emission peak are more sensitive to that."}, "notes": ["Aligned by the mean electrostatic potential, HSE06's valence-band top lies 0.59 eV below r²SCAN's, and its conduction-band bottom 0.44 eV above r²SCAN's, whose gap is 5.01 eV with the supercell's settings. The 4f electrons of Sm are held in the core, so any band edge, level or trapping that they would bring is left out. Unless it is said below, a deep level stays put while those edges move, so its depth changes by that edge's shift.", "The remaining notes are on the crystal's structure and ground state.", "Sm is calculated as trivalent, with its 4f electrons held in the core, so their moment and levels are left out. Its PAW file is pslibrary's, regenerated with an added f projector that was set by agreement with VASP.", "Sm's empty 4f level may really lie below the conduction band, and narrow the gap.", "The gap in r²SCAN is usually too narrow, unless a real 4f level lies inside it."], "caution": "Some of these results are doubtful; see the notes after them.", "values": {"host_band_gap_eV": 6.04, "stable_charges": [3, 2, 1, 0], "further_charges_may_be_stable": true, "transition_levels": [{"charges": "+3/+2", "above_valence_band_eV": 0.81, "below_conduction_band_eV": 5.23}, {"charges": "+2/+1", "above_valence_band_eV": 1.97, "below_conduction_band_eV": 4.07}, {"charges": "+1/0", "above_valence_band_eV": 3.05, "below_conduction_band_eV": 2.99}], "formation_energy_with_fermi_level_at_valence_band_top_eV": {"+4": null, "+3": null, "+2": null, "+1": 2.49, "0": 5.54}, "formation_energy_with_fermi_level_in_mid_gap_eV": 5.51, "growth_for_these_energies": {"chemical_potentials_from_elements_at_0_K_eV": {"C": -1.92, "O": -1.45}, "in_equilibrium_with": ["elemental Se", "solid Sm₂(CO₃)₃ (structure by analogy)", "solid Sm₃O₂(SeO₃)₂Cl from OQMD", "solid Sm₂O(SeO₃)₂ from OQMD"]}, "unpaired_electrons": {"+3": 1, "+2": null, "+1": 1, "0": 0}}, "structure": {"cell": {"a": 7.38, "b": 7.104, "c": 8.974}, "sites": [["Sm", "4c", 0.1087, 0.25, 0.0382], ["Se", "4c", 0.213, 0.25, 0.6308], ["Cl", "4c", 0.4438, 0.25, 0.1823], ["O", "4c", 0.2519, 0.25, 0.8145], ["O", "8d", 0.143, 0.5754, 0.0688]], "relaxed_in": "r²SCAN", "starting_structure": "a calculated one from the Materials Project"}, "ground_state": {"method": "r²SCAN", "program": "our DFT code", "energy_above_hull_meV_per_atom": 0, "magnetic_order_without_4f_moments": "none"}, "notes_on_the_results": {"notes": ["Charges from +4 to −2 were calculated, in a supercell of 48 atoms whose images lie 10.2 Å apart. There, at one mean-value k-point, away from Γ, VASP relaxed 27 defect structures with PBEsol, and then, with r²SCAN, the best at each charge that the defect held. A relaxation stops, often at its first step in the second functional, once it is predicted to gain under 4 meV more in the first or 8 meV in the second, and that gain is counted. One that runs out of steps may have up to 50 meV left. The size correction (after Kumagai and Oba) uses a static permittivity of 7.7 to 9.0 by axis. Of two sites it is on the one that is lowest at a charge of −2, by 0.63 eV in PBEsol. Its other charges were started only there, and on another site its levels may differ.", "The formation energies and levels are from single points in our DFT code with r²SCAN, at the same k-point, on the structures that VASP relaxed: the perfect cell's and the defect's at charges of +4, +3, +2, +1, 0, −1 and −2. The elements' energies are our DFT code's too, as the chemical potentials are. The structures, the spins, the orbitals that decide which states count and the relaxation that follows a capture are VASP's. So are r²SCAN's own gap and band edges above, and the energy by which the perfect crystal traps a carrier, which therefore compares only roughly with the energies here. Our DFT code holds the 4f electrons of Sm in the core too, with an f projector that was set by agreement with VASP.", "At a charge of −2, it has 1 O at 1.29 Å and 1 Se at 1.85 Å, where O had 1 Se at 1.67 Å and 1 Sm at 2.27 Å (of which 1 Sm is now 2.60 Å away), and lies 1.0 Å off the site, and one Se atom has moved 1.0 Å off its site. At a charge of 0, it has 2 O at 1.24 Å, where O had 1 Se at 1.67 Å and 1 Sm at 2.27 Å (of which 1 Sm is now 3.41 Å away and 1 Se is now 2.01 Å away), and lies 2.0 Å off the site, and one O atom has moved 2.7 Å towards the defect's site. At a charge of +1, with one unpaired electron and 66% of the atoms' spin on one Se, it has 2 O at 1.24 Å, where O had 1 Se at 1.67 Å and 1 Sm at 2.27 Å (of which 1 Sm is now 3.46 Å away and 1 Se is now 2.05 Å away), and lies 2.1 Å off the site, and one O atom has moved 2.5 Å towards the defect's site. At a charge of +2, it has 2 O at 1.23 to 1.26 Å, where O had 1 Se at 1.67 Å and 1 Sm at 2.27 Å (of which 1 Sm is now 3.41 Å away and 1 Se is now 2.13 Å away), and lies 2.0 Å off the site, and one O atom has moved 2.5 Å towards the defect's site. At a charge of +3, with one unpaired electron and 58% of the atoms' spin on one Se, it has 2 O at 1.24 Å, where O had 1 Se at 1.67 Å and 1 Sm at 2.27 Å (of which 1 Sm is now 3.49 Å away and 1 Se is now 2.14 Å away), and lies 2.1 Å off the site, and one O atom has moved 2.3 Å towards the defect's site.", "By these energies the crystal can't form from Cl₂ and O₂ at 1000 K and 1 bar (−1.20 eV for Cl and −1.10 eV for O), so the growth that needs the least of those gases is taken, whether or not it is the best. The competing phases have Sm only as trivalent, so a real phase with another valence could raise the defect's least cost.", "At a charge of −2, but for the move of the conduction-band bottom to HSE06's, electrons are bound hardly more deeply than in the perfect crystal, if at all, and may lie on the host. So that charge isn't counted. Whether a charge more negative than 0 is stable isn't known, since that turns on an energy that this method can't give.", "These numbers aren't settled, and are only for information. With the Fermi level at the valence-band top, the formation energy came out at 9.83 eV at a charge of −1 and 13.78 eV at −2. Counted from the valence-band top, the runs put the level (0/−2) at 4.12 eV.", "With the Fermi level near enough to the valence-band top its energy may be below zero, and if so it would form until it had pushed the Fermi level back.", "The size correction reaches 3.6 eV, so the energy at a charge of +4 and +3 is less sure. By this method, the last hole at a charge of +3 is bound hardly more deeply, if at all, than one that traps itself in the perfect crystal, which gains 0.77 eV with its self-interaction avoided. So it may belong or pass to the host, and that charge may not be stable. At a charge of 0, +1, +2 and +3 it has moved so far that it is really an interstitial beside a vacancy. Only the nearest neighbours are listed, so longer bonds may be left out. HSE06 often makes so wide a gap too narrow, by a few tenths of an eV or, in the widest, by over 2 eV, so levels may lie further from one edge or both than is given, and one just inside the true gap may be missed. The edges' error also passes into the formation energies of charged states, and of those with a shallow or localised carrier.", "At one or more charges, the potentials at the distant atoms, on which the correction for the supercell's size is aligned, disagree among themselves. So that correction is unusually uncertain there, and the values that it's likeliest to spoil aren't given.", "With two or more holes, this defect may have a lower structure than the search found, since the atoms around it can then bond or move in more ways than were tried. So the values that this is likeliest to change aren't given, and the others are for the structures that were found."]}, "run_times": {"this_property": ["Our DFT code, r²SCAN single point (24 atoms, 24 k-points): 25 s on 4 vCPUs (Intel Xeon).", "Our DFT code, HSE06 single point with band energies (24 atoms, 3×3×3 k-mesh, bands at 3 k-points): 4.9 min on 16 vCPUs (Intel Xeon).", "Our DFT code, r²SCAN single point with band energies (24 atoms, 54 k-points, bands at 4 k-points): 47 s on 4 vCPUs (Intel Xeon).", "Our DFT code, r²SCAN DFPT Γ-point phonons, permittivity and Born charges with their ground state (24 atoms, 24 k-points, 32-point k-mesh for the field's response in a reduced basis): 9.6 min on 16 vCPUs (AMD EPYC).", "pydefect, finite-size charge corrections, 31 runs: 2 to 4 s each on 4 vCPUs (AMD EPYC), summing to 80 s.", "Our DFT code, r²SCAN single point, 8 runs (48 atoms, 1 k-point): from 6 s (charged cell) to 12 s (spin-polarised, charged cell) on 16 vCPUs (Intel Xeon), summing to 62 s.", "Its runs, timed or not, include those on the perfect crystal, and any on an element, but not those behind its hull of competing phases."]}}